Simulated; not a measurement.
{"formula": "BaSrZnP2", "space_group": "Cmc2_1", "property": "Seebeck coefficient against doping and temperature", "of": {"carriers": "holes"}, "method": {"name": "Boltzmann equation at a constant relaxation time, on r²SCAN's bands with spin–orbit coupling and without rVV10", "program": "The DFT code and BoltzTraP2 26.3.1", "known_error": "In our tests on 18 doped crystals with gaps under 1 eV in r²SCAN, it missed 76 measured coefficients by 24 μV/K in the median, and nine in ten by under 100. Our checks add no k-points between the lines that a note describes, so a value can occasionally be off by several times what they show, above all where many bands cross near an edge, as in a supercell."}, "notes": ["Each mass is that of one parabolic band with as many holes and the same conductivity or Seebeck coefficient. Those are of the holes alone, and count the undoped crystal's own among them.", "The values without an axis are for grains of all orientations side by side.", "While one sign of carrier conducts, the coefficient depends on how the relaxation time changes with energy, and not on its length. The second set of values has scattering in proportion to the density of states, which in doped crystals missed measurements by more, nearly always falling short, and sometimes had the wrong sign.", "Doping only moves the Fermi level in the static crystal's bands, which is crude at 10²¹ per cm³. Phonon drag and polarons are left out, and whether the crystal can be so doped or so heated isn't calculated."], "caution": "Some of these results are doubtful; see the notes after them.", "structure": {"cell": {"a": 4.283, "b": 16.691, "c": 7.419}, "sites": [["Ba", "4a", 0, 0.2057, 0], ["Sr", "4a", 0, 0.0317, 0.3166], ["Zn", "4a", 0, 0.4109, 0.167], ["P", "4a", 0, 0.1582, 0.594], ["P", "4a", 0, 0.4436, 0.5218]], "relaxed_in": "r²SCAN+rVV10", "starting_structure": "a calculated one, made by putting other elements into a structure from the Materials Project or the Crystallography Open Database and relaxing it with the learned potential PET-OMat"}, "values": {"net_doping_per_cm3": [1e+18, 1e+19, 1e+20, 1e+21], "seebeck_coefficient_microvolt_per_K": {"300 K": [418, 229, 100, 48], "600 K": [555, 361, 196, 85], "900 K": [552, 446, 263, 114]}, "seebeck_coefficient_with_scattering_by_density_of_states_microvolt_per_K": {"300 K": [355, 166, 24, 23], "600 K": [453, 258, 86, 32], "900 K": [386, 328, 147, 44]}, "seebeck_coefficient_by_axis_microvolt_per_K": {"a": {"300 K": [412, 222, 89, 46], "600 K": [540, 346, 182, 84], "900 K": [514, 432, 251, 115]}, "b": {"300 K": [418, 228, 84, 57], "600 K": [538, 343, 176, 93], "900 K": [583, 431, 250, 121]}, "c": {"300 K": [445, 258, 150, 46], "600 K": [616, 421, 246, 82], "900 K": [616, 484, 292, 109]}}, "conductivity_over_relaxation_time_1e18_per_ohm_m_s": {"300 K": [0.057, 0.55, 4.3, 29], "600 K": [0.044, 0.43, 3.8, 28], "900 K": [0.039, 0.35, 3.3, 26]}, "conductivity_over_relaxation_time_by_axis_1e18_per_ohm_m_s": {"a": {"300 K": [0.11, 1.1, 7.7, 42], "600 K": [0.078, 0.76, 6.4, 41], "900 K": [0.066, 0.59, 5.4, 39]}, "b": {"300 K": [0.036, 0.35, 2.7, 14], "600 K": [0.026, 0.26, 2.2, 14], "900 K": [0.021, 0.2, 1.8, 13]}, "c": {"300 K": [0.024, 0.23, 2.5, 32], "600 K": [0.027, 0.27, 2.9, 29], "900 K": [0.03, 0.28, 2.8, 26]}}, "undoped_seebeck_coefficient_microvolt_per_K": {"600 K": -204, "900 K": -172}, "undoped_seebeck_coefficient_with_scattering_by_density_of_states_microvolt_per_K": {"600 K": -370, "900 K": -336}, "undoped_seebeck_coefficient_by_axis_microvolt_per_K": {"a": {"600 K": -300, "900 K": -268}, "b": {"600 K": 142, "900 K": 101}, "c": {"600 K": -110, "900 K": -26}}, "undoped_conductivity_over_relaxation_time_1e18_per_ohm_m_s": {"600 K": 0.0005, "900 K": 0.019}, "undoped_conductivity_over_relaxation_time_by_axis_1e18_per_ohm_m_s": {"a": {"600 K": 0.001, "900 K": 0.039}, "b": {"600 K": 0.00021, "900 K": 0.0071}, "c": {"600 K": 0.00028, "900 K": 0.012}}, "undoped_carriers_of_each_sign_per_cm3": {"600 K": 4300000000000000.0, "900 K": 1.9e+17}, "fermi_level_below_the_valence_band_top_eV": {"300 K": [-0.06, 0.01, 0.11, 0.3], "600 K": [-0.19, -0.07, 0.07, 0.29], "900 K": [-0.36, -0.18, 0.01, 0.27]}, "conductivity_mass_in_electron_masses": {"300 K": [0.5, 0.52, 0.65, 0.96], "600 K": [0.64, 0.65, 0.74, 1.0], "900 K": [0.79, 0.8, 0.85, 1.1]}, "seebeck_mass_in_electron_masses": {"300 K": [0.56, 0.57, 0.78, 1.6], "600 K": [0.81, 0.82, 1.0, 1.5], "900 K": [1.1, 1.1, 1.2, 1.4]}, "highest_power_factor_over_relaxation_time_1e10_W_per_m_K2_s": {"300 K": 7.5, "600 K": 22, "900 K": 36}, "doping_at_that_power_factor_per_cm3": {"300 K": 5e+20, "600 K": 6e+20, "900 K": 6e+20}, "seebeck_coefficient_at_that_power_factor_microvolt_per_K": {"300 K": 65, "600 K": 111, "900 K": 142}, "with_a_coefficient_of_at_least_100_microvolt_per_K": {"highest_power_factor_over_relaxation_time_1e10_W_per_m_K2_s": {"300 K": 4.3}, "doping_at_that_power_factor_per_cm3": {"300 K": 1e+20}, "seebeck_coefficient_at_that_power_factor_microvolt_per_K": {"300 K": 100}}, "gap_of_these_bands_eV": 0.92}, "ground_state": {"method": "r²SCAN+rVV10", "program": "dft", "energy_above_hull_meV_per_atom": 0, "magnetic_order": "none"}, "notes_on_the_results": {"notes": ["The undoped crystal's own electrons and holes change the coefficient by 10 μV/K or more up to 10¹⁸ per cm³ at 900 K, and the second set's often at heavier doping and lower temperature too. Those values hang on the gap, and on giving electrons and holes the same relaxation time. r²SCAN usually makes a gap too narrow. HSE06 gives these bands a gap of 1.28 eV.", "The bands have a gap of 0.92 eV, against a gap of 0.93 eV without spin–orbit coupling.", "Within 0.3 eV of their top, the valence bands have maxima at Γ (one valley), at Γ (one valley, 0.15 eV lower) and at Γ (one valley, 0.25 eV lower).", "The sums count the calculated bands' states within 1.2 eV of the band edges, with BoltzTraP2's limit on the Fermi function's argument (fd._FD_XMAX) set to 60. For the second set, our script finds the mean squared velocity at each energy in bins of 0.005 meV, on up to eight randomly shifted k-meshes.", "BoltzTraP2 interpolated the bands from 261 k-points that symmetry leaves distinct, and misses further points near the edges by about 1 meV. The crystal's lattice planes lie up to 8.3 Å apart, so each k-point near a band edge was put on a line of 16 across the zone, at right angles to those planes. As a check, the sums were repeated with lines of half as many, and with a Fourier series that is smoother from one line to the next, each time with other random shifts. That changes the given tables of Seebeck coefficients and conductivities by 2% or less, with a coefficient's size taken as at least 86 μV/K and at most 500.", "The undoped values hang on the gap, and the coefficient above all on the assumption that electrons and holes have the same relaxation time. At 600 K they hold only for a perfect crystal, since a real one's defects can outnumber so few carriers. At 300 K so few carriers cross the gap that they aren't given.", "The highest power factor is sought among the dopings of 10¹⁷ to 10²¹ per cm³ that give the coefficient the carriers' own sign, and leave the Fermi level within 0.5 eV of the gap. At 300 K its coefficient is under 100 μV/K in size, so the carriers' own conduction of heat would leave a poor thermoelectric.", "The remaining notes are on the crystal's structure and ground state.", "At its size, the gap in r²SCAN+rVV10 is typically 20 to 40% too narrow, by our tests, and can be under half the real one."]}, "run_times": {"this_property": ["r²SCAN single point, 2 runs (10 atoms): 12 s (40 k-points) and 19 s (160 k-points) on 4 vCPUs (AMD EPYC).", "r²SCAN single point with band energies (10 atoms, 120 k-points, bands at 98 k-points): 13 s on 16 vCPUs (AMD EPYC).", "r²SCAN single point with band energies (10 atoms, 120 k-points, bands at 8 k-points): 18 s on 4 vCPUs (AMD EPYC).", "r²SCAN+SOC single point with band energies, 3 runs (10 atoms, 80 k-points): from 30 s (bands at 37 k-points) to 38 s (bands at 68 k-points) on 16 vCPUs (Intel Xeon), summing to 1.7 min.", "r²SCAN+SOC single point with band energies (10 atoms, 80 k-points, bands at 133 k-points): 5.7 min on 4 vCPUs (Intel Xeon).", "BoltzTraP2, band interpolation and Boltzmann transport, 3 runs (10 atoms, 18 bands): from 16 s to 19 s (both of those: 261 irreducible k-points) on 4 vCPUs (AMD EPYC), summing to 52 s.", "BoltzTraP2, band interpolation and search for valleys (10 atoms, 18 bands, 134 irreducible k-points): 4 s on 4 vCPUs (AMD EPYC).", "Together these used 60 vCPU-minutes."]}}